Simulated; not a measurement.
{"formula": "ErPdAl", "space_group": "Pnma", "property": "electron–phonon coupling and superconductivity", "method": {"name": "Harmonic phonons and their coupling to the electrons by linear response in r²SCAN, without spin–orbit coupling, and then the isotropic Eliashberg equations, with an assumed μ* of 0.13, the conventional value (arXiv:cond-mat/9604124), which we take at the phonons' root mean square energy", "program": "our DFT code", "known_error": "In our tests on 39 superconductors it gave 0.3 to 5.5 times the measured transition temperature, and typically 1.3 times, on 20 its λ was typically 1.5 times the value inferred from experiment, and a few metals that hardly superconduct, or don't, got transitions of up to 12 K, but no crystal in those tests has 4f moments."}, "notes": ["The mesh of phonons stands for a supercell 12 Å wide. The electrons' smearing of 0.4 eV, with which the phonons were calculated, can hide a weak charge-density wave. For the sums over the Fermi surface, the phonons and their coupling were interpolated onto a much denser mesh.", "The 4f moments of Er, which would break the pairs and could remove any transition, are left out.", "A transition temperature of zero means that none was found down to 0.1 K.", "The remaining notes are on the crystal's structure and ground state.", "Er is calculated as trivalent, with its 4f electrons held in the core, so their moment and levels are left out. Its PAW file is pslibrary's, regenerated with an added f projector that was set by agreement with VASP."], "caution": "Some of these results are doubtful; see the notes after them.", "values": {"electron_phonon_coupling_lambda": 0.33, "lambda_by_the_element_that_moves": {"Er": 0.15, "Pd": 0.11, "Al": 0.06}, "three_lowest_branches_share_of_lambda_percent": 26, "most_strongly_coupled_share_of_the_zone_that_gives_half_of_lambda_percent": 44, "superconducting_temperature_without_4f_moments_K": 0.0, "superconducting_temperature_at_other_mu_star_without_4f_moments_K": {"0.10": 0.12, "0.16": 0}, "superconducting_temperature_anisotropic_without_4f_moments_K": 0.0, "sommerfeld_coefficient_with_phonon_enhancement_mJ_per_K2_per_mol_of_formula_units": 3.7, "states_of_both_spins_at_fermi_level_per_eV_per_atom": 0.39, "plasma_energy_eV": 3.7, "root_mean_square_fermi_speed_1e6_m_per_s": 0.51, "coupling_weighted_logarithmic_mean_phonon_energy_meV": 12, "coupling_weighted_root_mean_square_phonon_energy_meV": 17, "lambda_times_mean_square_phonon_energy_meV2": 93, "phonon_energy_below_which_half_of_lambda_lies_meV": 12, "highest_phonon_energy_meV": 37}, "structure": {"cell": {"a": 6.807, "b": 4.397, "c": 7.717}, "sites": [["Er", "4c", 0.0335, 0.25, 0.1799], ["Pd", "4c", 0.2686, 0.25, 0.8808], ["Al", "4c", 0.142, 0.25, 0.5614]], "relaxed_in": "r²SCAN", "starting_structure": "a calculated one from the Materials Project"}, "ground_state": {"method": "r²SCAN", "program": "our DFT code", "energy_above_hull_meV_per_atom": 0, "magnetic_order_without_4f_moments": "none"}, "notes_on_the_results": {"notes": ["With an eighth of the points on the mesh for the Fermi surface, λ comes out within 1%. The full mesh's density of states is within 3% of the converged one. The phonons' own mesh wasn't refined. At q = (0, 0, 0.5), q = (0, 0.5, 0.5), q = (0.5, 0, 0.5) and q = (0.5, 0.5, 0.5) in the reciprocal axes of the cell that is given, where a distortion would double the primitive cell, the phonons are merely interpolated, so an instability there could be missed."]}, "run_times": {"this_property": ["Our DFT code, r²SCAN single point (12 atoms, 54 k-points): 11 s on 4 vCPUs (Intel Xeon).", "Our DFT code, r²SCAN single point (12 atoms, 400 k-points): 8 s on 16 vCPUs (AMD EPYC).", "Our DFT code, r²SCAN relaxation (12 atoms, 168 k-points, 2 steps): 7 s on 16 vCPUs (AMD EPYC).", "Our DFT code, r²SCAN DFPT electron–phonon coupling with its ground state, Boltzmann resistivity and Eliashberg equations (12 atoms, 216 k-points, 8-point q-mesh, 4,096-point fine k- and q-mesh): 76 min on 60 vCPUs (Intel Xeon).", "Together these used 77 vCPU-hours."]}}